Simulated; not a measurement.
{"subject": "Diffusion of one Al adatom on Ti(0001) under 1.5% of biaxial tension", "series": ["Adatoms on Ti(0001) under 1.5% of biaxial tension, in which the adatom changes", "Al adatoms on Ti(0001), under strain, in which the biaxial strain changes"], "substrate": "The cell has Ti₆₄ and one adatom, in 11.78 × 11.78 Å at 60°, and is 22.2 Å high. It was cut from the hcp crystal (a = 2.901 Å in PBEsol, and r²SCAN+rVV10's c/a of 1.580), with close-packed rows along x, and its lowest 32 atoms are held. In PBEsol the slab's moments of over 0.3 μB are all parallel. The clean slab was relaxed in each semilocal method, also from one random shake, which found nothing lower by over 0.02 eV. No other reconstruction was tried, whatever the real face does.", "method": {"PBEsol": "Plane-wave PAW in the DFT code, with a cutoff of 420 eV (the middle of a smooth one), 3 × 3 k-points centred on Γ, Gaussian smearing of 0.15 eV extrapolated to zero, and a dipole correction. Spin is collinear, with a free moment. Each site and saddle is converged to 0.03 eV/Å on DFT's own forces, and each saddle's DFT curvature along its path is negative or nearly zero, unless a doubt says otherwise. Forces had an SCF tolerance of 1e-6 eV an atom, which is looser than the default. Each energy had the default, and the program's search for lower electronic states. In a magnetic slab that search keeps the order of the slab's moments.", "r²SCAN+rVV10": "Converged in the same way at its own lattice constant (+0.9%), with a cutoff of 450 eV. PBEsol's points didn't give its barriers, so it had a search of its own, from those paths.", "RPBE": "Converged in the same way at its own lattice constant (+2.3%), with a cutoff of 420 eV. Its points began at PBEsol's, and it had no search of its own for other sites or paths.", "search": "The learned potential PET-MAD-S v1.6.0, corrected to this case's 11 PBEsol points, proposed the structures. From 6 unlike places it found 1 site and traced 1 path between sites, and 6 exchanges with one surface atom, of which DFT followed the lowest if it came within about 0.6 eV of the hops. Every energy here is DFT's, but which sites a saddle joins, and the stability of each point in other directions, rest on that corrected potential. An exchange that DFT didn't follow can still end far below the adatom's lowest site.", "left_out": "The energies have no zero-point or thermal part, and no spin–orbit coupling. The cell is neutral, and the surface has no defects but those named."}, "known_errors": ["No measurement on a strained, capped, alloyed or partly covered metal was compared. Against 87 measured barriers on flat faces, mostly of metals, r²SCAN+rVV10's median error is 26% (0.08 eV), more often too high than too low, which misses our mark of 20%. Between cases that share an adatom or a substrate and differ by over 0.1 eV, it has the right order in 169 of 186 pairs, with a mean error of 47% of the mean difference. The measurements have errors too, and those of different laboratories sometimes differ severalfold. On the 67 that all three have, the median errors are 25% in r²SCAN+rVV10, 26% in PBEsol and 19% in RPBE.", "Against 26 measured adsorption energies of metal atoms, nearly all on metals, r²SCAN+rVV10's median error is 26% (0.53 eV; always guessing the measured median gives 15%), and it binds too strongly in 21. That misses our mark of 10%.", "A harder search from other starts, begun on another potential, was made for 24 random cases of this sort. It changed none of 31 barriers by over 0.03 eV, and 2 more had a value in only one of the searches. Rearranged structures are only met by chance, and it met one over 0.1 eV below the usual search's lowest in 1 of those cases. In one its lowest site was 1.6 eV (20%) higher.", "In 15 random cases on flat metals, two more layers with a finer k-mesh and more vacuum changed barriers by a mean of 0.01 eV (2% of their mean size) and at most 0.03 eV, and adsorption energies by a mean of 0.04 eV (1% or less of their mean size) and at most 0.14 eV. In 1 case the larger cell gave no barrier. In one more the two cells' lowest sites were unlike structures, 2.8 eV apart.", "In 11 random cases on flat metals, a wider cell changed barriers by a mean of 0.01 eV (3% of their mean size) and at most 0.07 eV, and adsorption energies by a mean of 0.04 eV (1% of their mean size) and at most 0.11 eV. In one more the two cells' lowest sites were unlike structures, 1.1 eV apart."], "meanings": "An adsorption energy is from the clean slab and the free atom, and is negative where the atom binds. A barrier for hopping is the highest saddle on the lowest route that was found from the adatom's lowest site to a copy of it, less that site's energy. A structure counts as rearranged, and not as a site, if an atom of the slab has left its place, or if the adatom lies over 2 Å below where it would touch the slab from above (by covalent radii).", "energies_eV": {"barrier for hopping, in the easiest direction": {"PBEsol": 0.07, "r²SCAN+rVV10": 0.008, "RPBE": 0.105}, "adsorption energy": {"PBEsol": -3.875, "r²SCAN+rVV10": -3.6, "RPBE": -3.216}}, "agreement_between_methods": ["The barrier for hopping spans 0.097 eV among these 3 methods, or 159% of their mean size.", "The adsorption energy spans 0.659 eV among these 3 methods, or 18% of their mean size.", "They agree on the sign of each energy that more than one of them gives."], "rates_per_second": {"about": "At 25, 100, 250 and 400 °C, for crossing one copy of that saddle from the site that its barrier counts from, by transition-state theory with no tunnelling or recrossing. Every method takes PBEsol's prefactors, which treat the adatom alone, on a held slab, as a quantum harmonic oscillator. The prefactors haven't been checked against measurements, and an error of 0.1 eV in a barrier changes a rate 49-fold at 25 °C and 5.6-fold at 400 °C.", "hopping, in the easiest direction": {"prefactor": "4.6e12, 4.6e12, 4.5e12, 4.5e12 (from vibrations of 3.8, 3.8 and 7.7 THz at the site, and 3.1 and 8.1 THz across the saddle)", "note": "The barrier is under 3 kT from 25 °C in PBEsol and r²SCAN+rVV10, and from 250 °C in RPBE. The motion is then no longer by separate hops, and the rate is only a scale.", "PBEsol": "3.0e11, 5.2e11, 9.6e11, 1.4e12", "r²SCAN+rVV10": "3.4e12, 3.6e12, 3.8e12, 3.9e12", "RPBE": "7.7e10, 1.7e11, 4.4e11, 7.4e11", "fastest_over_slowest": "44, 20, 8.6, 5.3"}}, "routes_in_PBEsol": {"barrier for hopping, in the easiest direction": "Routes of this height span the whole plane. On the corrected potential one of them has 1 move, of 2.9 Å, and advances by (1.5, -2.5) Å."}, "sites_and_saddles_in_PBEsol": {"lowest site": {"place": "an hcp hollow (above an atom of the second layer)", "nearest_neighbours_A": "1 Ti at 2.64, 2 Ti at 2.65", "height_over_the_clean_slab's_outermost_atom_A": 1.96, "most_displaced_atom_of_the_slab": "Ti, by 0.13 Å", "adatom's_Hirshfeld_moment_muB_along_the_top_layer's": -0.01, "change_in_the_work_function_eV": -0.07, "atoms_around_the_adatom_A": "Al 0.00 0.00 0.00; Ti -1.43 -0.83 -2.06; Ti 0.02 1.68 -2.05; Ti 1.47 -0.83 -2.05; Ti -2.89 1.68 -1.84; Ti 0.02 -3.36 -1.84; Ti 2.93 1.69 -1.84"}, "saddle of the hop": {"energy_over_the_lowest_site_eV": 0.07, "place": "0.7 Å from an fcc hollow (above no atom of the second layer)", "nearest_neighbours_A": "1 Ti at 2.50, 2 Ti at 2.81", "height_over_the_clean_slab's_outermost_atom_A": 1.95, "most_displaced_atom_of_the_slab": "Ti, by 0.33 Å", "adatom's_Hirshfeld_moment_muB_along_the_top_layer's": -0.01, "change_in_the_work_function_eV": -0.08, "adatom's_rough_share_of_the_motion_along_the_path": 0.81, "atoms_around_the_adatom_A": "Al 0.00 0.00 0.00; Ti 0.00 -1.04 -2.27; Ti 1.43 1.47 -1.92; Ti -1.43 1.47 -1.92; Ti -2.82 -0.95 -1.83; Ti 2.82 -0.95 -1.83"}}, "in_the_other_searches": {"r²SCAN+rVV10": {"lowest site": {"place": "0.6 Å from the site atop an atom", "nearest_neighbours_A": "1 Ti at 2.43", "size_of_the_adatom's_moment_muB": 0.23}, "saddle of the easiest hop": {"place": "0.4 Å from the site atop an atom", "nearest_neighbours_A": "1 Ti at 2.41", "size_of_the_adatom's_moment_muB": 0.23}}}, "clean_surface": {"work_function_eV": {"PBEsol": 4.42, "r²SCAN+rVV10": 4.02, "RPBE": 3.94}, "top_layer's_d_band_centre_from_the_Fermi_level_eV": {"PBEsol": {"Ti": 1.02}}, "largest_Hirshfeld_moment_of_an_atom_muB": {"PBEsol": 0.86, "r²SCAN+rVV10": 1.74, "RPBE": 1.25}}, "free_atom": {"moment_muB": {"PBEsol": 1.0, "r²SCAN+rVV10": 1.0, "RPBE": 1.0}}, "run_times": ["r²SCAN+rVV10 relaxation of a bulk metal in the DFT code (2 atoms): 12 s on 8 vCPUs (AMD EPYC).", "r²SCAN+rVV10 relaxation of a clean slab (64 atoms): 1,852 s on 16 vCPUs (AMD EPYC).", "PBEsol relaxation of a bulk metal in the DFT code (2 atoms): 9 s on 8 vCPUs (AMD EPYC).", "PBEsol relaxation of a clean slab, 2 runs (64 atoms): 82 to 551 s each on 16 vCPUs (Intel Xeon).", "search for sites and paths on the learned potential PET-MAD-S v1.6.0 (65 atoms): 345 s on 8 vCPUs (AMD EPYC).", "PBEsol single points that steer the search in the DFT code, 4 runs (65 atoms): 16 to 39 s each on one H100.", "search for sites and paths on the learned potential PET-MAD-S v1.6.0, corrected to the DFT points so far, 6 runs (65 atoms): 101 to 394 s each on 8 vCPUs (AMD EPYC, Intel Xeon).", "PBEsol points that settle a minimum, and its search for lower states, in the DFT code, 2 runs (65 atoms): 43 to 87 s each on one H100.", "PBEsol points that settle a saddle, and its search for lower states, in the DFT code (65 atoms): 61 s on one H100.", "PBEsol single point of a clean slab, with the search for lower states, in the DFT code (64 atoms): 774 s on 16 vCPUs (Intel Xeon).", "PBEsol states of a free atom in the DFT code (1 atoms): 65 s on 8 vCPUs (AMD EPYC).", "PBEsol single points for the adatom's vibrations in the DFT code, 2 runs (65 atoms): 28 s each on one H100.", "r²SCAN+rVV10 single point of a clean slab, with the search for lower states, in the DFT code (64 atoms): 624 s on 16 vCPUs (Intel Xeon 6975P-C).", "r²SCAN+rVV10 states of a free atom in the DFT code (1 atoms): 222 s on 8 vCPUs (AMD EPYC).", "r²SCAN+rVV10 points that settle a minimum, and its search for lower states, in the DFT code, 2 runs (65 atoms): 44 to 78 s each on one H100.", "r²SCAN+rVV10 points that settle a saddle, and its search for lower states, in the DFT code, 2 runs (65 atoms): 56 to 74 s each on one H100.", "r²SCAN+rVV10 single points that steer the search in the DFT code (65 atoms): 16 s on one H100.", "RPBE relaxation of a bulk metal in the DFT code (2 atoms): 9 s on 8 vCPUs (AMD EPYC).", "RPBE relaxation of a clean slab, 2 runs (64 atoms): 195 to 760 s each on 16 vCPUs (Intel Xeon, Intel Xeon Platinum 8488C).", "RPBE single point of a clean slab, with the search for lower states, in the DFT code (64 atoms): 773 s on 16 vCPUs (AMD EPYC).", "RPBE states of a free atom in the DFT code (1 atoms): 41 s on 8 vCPUs (AMD EPYC).", "RPBE points that settle a minimum, and its search for lower states, in the DFT code, 2 runs (65 atoms): 40 to 62 s each on one H100.", "RPBE points that settle a saddle, and its search for lower states, in the DFT code (65 atoms): 56 s on one H100."]}